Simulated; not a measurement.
{"formula": "Na6AuBr8", "space_group": "I4/mmm", "property": "relaxed structure and formation energy", "method": {"name": "r²SCAN+rVV10", "program": "dft"}, "notes": ["A learned potential took the relaxation's first steps, and DFT finished it. No distortion of lower symmetry was looked for, except any that an order of spins or orbitals brings, so the crystal may be unstable against one.", "The values with spin–orbit coupling rest on a further run, with no atom moved and the spins started along c. All the others leave it out.", "The hull is built from a list of measured and predicted phases of these elements, in the same method. Most of those were relaxed by a learned potential and then loosely by DFT, which in a few left the potential's cell as it was.", "In our tests the cohesive energies of 22 transition metals missed by 0.4 eV per atom on average, and a compound carries its elements' errors in proportion.", "A label such as Na1 counts that element's sites, in the structure's order.", "The formation energy is relative to bcc Na, fcc Au and solid Br₂.", "Our list of phases has no other structure of this formula, so none was compared.", "Its gap is called direct or indirect in the zone of the magnetic cell, which is twice as large as the crystal's primitive cell and folds its bands.", "Without a U, the gap in r²SCAN+rVV10 of a compound with moments on an open d shell can be several times too narrow.", "r²SCAN+rVV10 can choose the wrong magnetic order, or give one to a crystal that really has none."], "values": {"formation_energy_eV_per_atom": -1.439, "energy_above_hull_meV_per_atom": 39, "cohesive_energy_eV_per_atom": 2.94, "band_gap_eV": 0.67, "gap_is_direct": false, "least_direct_gap_eV": 0.71, "density_g_per_cm3": 4.03, "volume_Å3_per_atom": 26.75, "magnetic_order": "antiferromagnetic", "kind_of_order_is_decided_in_this_method": true, "net_moment_μB_per_formula_unit": 0.0, "formation_energy_with_spin_orbit_eV_per_atom": -1.434, "band_gap_with_spin_orbit_eV": 0.66, "dimensions_of_bonding": 3, "is_polar": false, "nearest_neighbours_Å": {"Au–Br": 2.61, "Na–Br": 2.9}, "neighbours": {"Na1": "6 Br (4 at 2.92 and 2 at 2.97 Å) [NaBr₆ octahedron, angles 78 to 102°]", "Na2": "6 Br (2 at 2.90, 2 at 2.92 and 2 at 2.99 Å) [NaBr₆ octahedron]", "Au": "6 Br (4 at 2.61 and 2 at 3.31 Å) [AuBr₄ square]", "Br1": "6 Na (4 at 2.90 and 2 at 2.97 Å)", "Br2": "4 Na at 2.92 Å and 1 Au at 3.31 Å", "Br3": "1 Au at 2.61 Å and 4 Na (2 at 2.92 and 2 at 2.99 Å)"}, "lowest_mixture_of_other_formulas": [{"formula": "NaBr", "space_group": "Fm-3m", "share_of_atoms": 0.711, "formation_energy_eV_per_atom": -1.8, "structure_is_from": "the Materials Project"}, {"formula": "NaAuBr4", "space_group": "P2_1/c", "share_of_atoms": 0.267, "formation_energy_eV_per_atom": -0.743, "structure_is_from": "OQMD"}, {"formula": "Au", "share_of_atoms": 0.022}], "energy_above_that_mixture_meV_per_atom": 39}, "structure": {"cell": {"a": 8.216, "c": 11.886}, "sites": [["Na", "4c", 0, 0.5, 0], ["Na", "8f", 0.25, 0.25, 0.25], ["Au", "2a", 0, 0, 0], ["Br", "4d", 0, 0.5, 0.25], ["Br", "4e", 0, 0, 0.2785], ["Br", "8h", 0.2245, 0.2245, 0]], "relaxed_in": "r²SCAN+rVV10", "before_relaxation": {"source": "a calculated one from the Alexandria database", "space_group": "Fm-3m", "cell": {"a": 11.997}, "sites": [["Na", "24d", 0, 0.25, 0.25], ["Au", "4a", 0, 0, 0], ["Br", "8c", 0.25, 0.25, 0.25], ["Br", "24e", 0.2344, 0, 0]]}}, "notes_on_the_results": {"notes": ["The crystal's relaxation began in space group Fm-3m with 15 atoms in the primitive cell, and didn't keep that symmetry.", "Through its 6 Br, each Na shares edges with 8 Na and 2 Au, and corners with 6 Na (Na–Br–Na 167 to 180°). Through its 6 Br, Au shares edges with 12 Na.", "The starting structure's symmetry leaves electrons in a partly filled degenerate level, so strains that split it were tried too, and led to this state."], "on_the_method": {"known_error": "On compounds with a large volume per atom in our tests, it missed measured formation enthalpies by 0.06 eV per atom and volumes by 1.7% on average. Its competing phases and elements may have used any of our builds. Put on one zero, their energies agreed within 0.13 meV per atom in nine of ten, but about one magnetic run in fifty ended in another state."}}, "run_times": {"relaxation_and_ground_state": ["The learned potential PET-MAD, first guess at the structure, which DFT may not use (15 atoms): 11 s on 4 vCPUs (Intel Xeon).", "r²SCAN+rVV10 single point, 11 runs (15 atoms): from 9 s (4×4×4 k-mesh, light settings) to 21 s (4×4×4 k-mesh, spin-polarised, light settings) on 4 vCPUs (Intel Xeon), summing to 2.7 min.", "r²SCAN+rVV10 single point, 11 runs (spin-polarised): from 7 s (15 atoms, 8×8×8 k-mesh) to 68 s (30 atoms, 256 k-points) on 16 vCPUs, summing to 4.7 min.", "r²SCAN+rVV10 relaxation, 2 runs (15 atoms, 5×5×5 k-mesh, spin-polarised): 20 s (5 steps) and 66 s (10 steps) on 16 vCPUs (Intel Xeon).", "r²SCAN+rVV10 single point with band energies, 4 runs (30 atoms, spin-polarised): from 10 s (3×3×3 k-mesh, bands at 11 k-points) to 2.5 min (72 k-points, bands at 59 k-points) on 16 vCPUs, summing to 4.3 min.", "r²SCAN+rVV10+SOC single point with band energies (30 atoms, 3×3×3 k-mesh, bands at 11 k-points): 31 s on 16 vCPUs (AMD EPYC).", "Together these used 3.1 vCPU-hours."]}}